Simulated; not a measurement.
{"series": "A film of polar (Pca2₁) Hf₀.₅Zr₀.₅O₂ (001), 8 cation planes thick, at the polar bulk's lattice, between two like electrodes, with Ti in place of all the outermost cations at the top face", "what_changes": "both electrodes", "about": "These values are gathered from the members' own records, and the series may have further members that aren't given here. A pair of members is compared in the methods that have both. The methods disagree on it if two put it in opposite orders, each by more than any stated margin, and it's otherwise too close to tell if one is within that margin. Signs are counted likewise. A percentage is null where the mean size is within the margin. Agreement between methods doesn't show that they're right.", "quantities": [{"quantity": "the electron barrier at the top electrode, with the polarisation pointing towards it, with HSE06's band edges, in eV", "methods_and_checks": ["Each is a shorted, periodic stack at 0 K, relaxed in r²SCAN+rVV10 in VASP from one domain, with interfaces that the learned potential PET-MAD proposed. The other methods are single points on that structure. The electrodes are strained onto the film, by amounts and in cells that can differ between members. An alloy is one ordered arrangement. A stack with an electrode of pure Fe, Co or Ni has collinear spin, and any other has no spin, even if it's magnetic. A barrier is the distance from the Fermi level to the film's band edge, extrapolated to its outermost cations along the straight line of the electrostatic potential at its middle's atoms, whose slope is the field. In a polar (001) fluorite that line is fitted with a tail from each face, which falls to 31% a plane, so its field is the one that the middle would have without the faces' distortions. The values with HSE06's edges are r²SCAN+rVV10's, moved by HSE06's shift of the edge in the film's bulk, so for one bulk their changes are r²SCAN+rVV10's own. These ideal interfaces miss our marks against measured ones, which are rough, oxidised and full of defects. Our 52 barriers with HSE06's edges are a mean of 0.6 eV (28%) off, counting three that we couldn't calculate as wholly wrong, and their changes between electrodes 0.47 eV (94%), with 71% of signs right. In GaN the Fermi level always came out too near the valence band, by up to 1.2 eV. In our own tests, HSE06 in the whole stack differed from its edges alone by a mean of 0.15 eV, and by up to 0.7 (25%). An electrode twice as thick moved two stacks' barriers by up to 0.07 eV (3%), and Quantum ESPRESSO matched VASP's PBEsol barriers to a mean of 0.01 eV (under 1%). Faces of nearly the same energy can have very different barriers, and the search can miss a lower one. Between HfO₂, Hf₀.₅Zr₀.₅O₂ and ZrO₂ on one electrode, beyond the usual shift between those films, 30% of the barriers differed by over 0.25 eV (14% of their mean), and the worst by 2.5 eV, which can reverse the change on switching. So such a difference may come from the face that was found, and not from the film or electrode."], "members": [{"member": "Mo(110)", "note": "Its cell has 79 Å², with an electrode strained by up to 3%. The film is reconstructed at the face that the polarisation points towards, which can move a barrier by several tenths of an eV.", "HSE06's edges on r²SCAN+rVV10's line-up": 2.6}, {"member": "Ti-ended TiN(111)", "note": "Its cell has 79 Å², with an electrode strained by up to 1%. The film is reconstructed at the face that the polarisation points towards, which can move a barrier by several tenths of an eV. It has doubts on spin and a barrier that electrons in the film probably pin.", "HSE06's edges on r²SCAN+rVV10's line-up": 1.06}, {"member": "W(110)", "note": "Its cell has 79 Å², with an electrode strained by up to 2%. The film is reconstructed at both faces, which can move a barrier by several tenths of an eV.", "HSE06's edges on r²SCAN+rVV10's line-up": 2.59}]}, {"quantity": "the electron barrier at the top electrode, with the polarisation pointing towards it, in eV", "methods_and_checks": ["Each is a shorted, periodic stack at 0 K, relaxed in r²SCAN+rVV10 in VASP from one domain, with interfaces that the learned potential PET-MAD proposed. The other methods are single points on that structure. The electrodes are strained onto the film, by amounts and in cells that can differ between members. An alloy is one ordered arrangement. A stack with an electrode of pure Fe, Co or Ni has collinear spin, and any other has no spin, even if it's magnetic. A barrier is the distance from the Fermi level to the film's band edge, extrapolated to its outermost cations along the straight line of the electrostatic potential at its middle's atoms, whose slope is the field. In a polar (001) fluorite that line is fitted with a tail from each face, which falls to 31% a plane, so its field is the one that the middle would have without the faces' distortions. These ideal interfaces miss our marks against measured ones, which are rough, oxidised and full of defects. Our 52 barriers with HSE06's edges are a mean of 0.6 eV (28%) off, counting three that we couldn't calculate as wholly wrong, and their changes between electrodes 0.47 eV (94%), with 71% of signs right. In GaN the Fermi level always came out too near the valence band, by up to 1.2 eV. In our own tests, HSE06 in the whole stack differed from its edges alone by a mean of 0.15 eV, and by up to 0.7 (25%). An electrode twice as thick moved two stacks' barriers by up to 0.07 eV (3%), and Quantum ESPRESSO matched VASP's PBEsol barriers to a mean of 0.01 eV (under 1%). Faces of nearly the same energy can have very different barriers, and the search can miss a lower one. Between HfO₂, Hf₀.₅Zr₀.₅O₂ and ZrO₂ on one electrode, beyond the usual shift between those films, 30% of the barriers differed by over 0.25 eV (14% of their mean), and the worst by 2.5 eV, which can reverse the change on switching. So such a difference may come from the face that was found, and not from the film or electrode."], "members": [{"member": "Mo(110)", "note": "Its cell has 79 Å², with an electrode strained by up to 3%. The film is reconstructed at the face that the polarisation points towards, which can move a barrier by several tenths of an eV.", "r²SCAN+rVV10": 2.18, "PBEsol": 1.89, "LDA": 1.86, "RPBE": 1.98, "TASK": 2.6}, {"member": "Ti-ended TiN(111)", "note": "Its cell has 79 Å², with an electrode strained by up to 1%. The film is reconstructed at the face that the polarisation points towards, which can move a barrier by several tenths of an eV. It has doubts on spin and a barrier that electrons in the film probably pin.", "r²SCAN+rVV10": 0.64, "PBEsol": 0.59, "LDA": 0.59, "RPBE": 0.58, "TASK": 0.69}, {"member": "W(110)", "note": "Its cell has 79 Å², with an electrode strained by up to 2%. The film is reconstructed at both faces, which can move a barrier by several tenths of an eV.", "r²SCAN+rVV10": 2.17, "PBEsol": 1.86, "LDA": 1.82, "RPBE": 1.95, "TASK": 2.6}], "agreement": {"margin": 0.05, "all methods": {"on_each_member's_sign": {"agree": 3, "disagree": 0}, "on_each_pair's_order": {"agree": 2, "disagree": 0, "too_close_to_tell": 1}}, "PBEsol against r²SCAN+rVV10": {"on_each_member's_sign": {"agree": 3, "disagree": 0}, "on_each_pair's_order": {"agree": 2, "disagree": 0, "too_close_to_tell": 1}, "mean_difference": -0.217, "mean_absolute_difference_as_percent_of_the_mean_size": 13.0, "mean_absolute_difference_in_changes_between_members_as_percent_of_their_mean_size": 16.9}, "LDA against r²SCAN+rVV10": {"on_each_member's_sign": {"agree": 3, "disagree": 0}, "on_each_pair's_order": {"agree": 2, "disagree": 0, "too_close_to_tell": 1}, "mean_difference": -0.24, "mean_absolute_difference_as_percent_of_the_mean_size": 14.4, "mean_absolute_difference_in_changes_between_members_as_percent_of_their_mean_size": 19.5}, "RPBE against r²SCAN+rVV10": {"on_each_member's_sign": {"agree": 3, "disagree": 0}, "on_each_pair's_order": {"agree": 2, "disagree": 0, "too_close_to_tell": 1}, "mean_difference": -0.16, "mean_absolute_difference_as_percent_of_the_mean_size": 9.6, "mean_absolute_difference_in_changes_between_members_as_percent_of_their_mean_size": 10.4}, "TASK against r²SCAN+rVV10": {"on_each_member's_sign": {"agree": 3, "disagree": 0}, "on_each_pair's_order": {"agree": 2, "disagree": 0, "too_close_to_tell": 1}, "mean_difference": 0.3, "mean_absolute_difference_as_percent_of_the_mean_size": 18.0, "mean_absolute_difference_in_changes_between_members_as_percent_of_their_mean_size": 24.7}}}, {"quantity": "the electron barrier at the top electrode, with the polarisation pointing away from it, with HSE06's band edges, in eV", "methods_and_checks": ["Each is a shorted, periodic stack at 0 K, relaxed in r²SCAN+rVV10 in VASP from one domain, with interfaces that the learned potential PET-MAD proposed. The other methods are single points on that structure. The electrodes are strained onto the film, by amounts and in cells that can differ between members. An alloy is one ordered arrangement. A stack with an electrode of pure Fe, Co or Ni has collinear spin, and any other has no spin, even if it's magnetic. A barrier is the distance from the Fermi level to the film's band edge, extrapolated to its outermost cations along the straight line of the electrostatic potential at its middle's atoms, whose slope is the field. In a polar (001) fluorite that line is fitted with a tail from each face, which falls to 31% a plane, so its field is the one that the middle would have without the faces' distortions. The values with HSE06's edges are r²SCAN+rVV10's, moved by HSE06's shift of the edge in the film's bulk, so for one bulk their changes are r²SCAN+rVV10's own. These ideal interfaces miss our marks against measured ones, which are rough, oxidised and full of defects. Our 52 barriers with HSE06's edges are a mean of 0.6 eV (28%) off, counting three that we couldn't calculate as wholly wrong, and their changes between electrodes 0.47 eV (94%), with 71% of signs right. In GaN the Fermi level always came out too near the valence band, by up to 1.2 eV. In our own tests, HSE06 in the whole stack differed from its edges alone by a mean of 0.15 eV, and by up to 0.7 (25%). An electrode twice as thick moved two stacks' barriers by up to 0.07 eV (3%), and Quantum ESPRESSO matched VASP's PBEsol barriers to a mean of 0.01 eV (under 1%). Faces of nearly the same energy can have very different barriers, and the search can miss a lower one. Between HfO₂, Hf₀.₅Zr₀.₅O₂ and ZrO₂ on one electrode, beyond the usual shift between those films, 30% of the barriers differed by over 0.25 eV (14% of their mean), and the worst by 2.5 eV, which can reverse the change on switching. So such a difference may come from the face that was found, and not from the film or electrode."], "members": [{"member": "Mo(110)", "note": "Its cell has 79 Å², with an electrode strained by up to 3%. The film is reconstructed at the face that the polarisation points towards, which can move a barrier by several tenths of an eV.", "HSE06's edges on r²SCAN+rVV10's line-up": 1.61}, {"member": "Ti-ended TiN(111)", "note": "Its cell has 79 Å², with an electrode strained by up to 1%. The film is reconstructed at the face that the polarisation points towards, which can move a barrier by several tenths of an eV. It has doubts on spin and a barrier that electrons in the film probably pin.", "HSE06's edges on r²SCAN+rVV10's line-up": 1.71}, {"member": "W(110)", "note": "Its cell has 79 Å², with an electrode strained by up to 2%. The film is reconstructed at both faces, which can move a barrier by several tenths of an eV.", "HSE06's edges on r²SCAN+rVV10's line-up": 2.23}]}, {"quantity": "the electron barrier at the top electrode, with the polarisation pointing away from it, in eV", "methods_and_checks": ["Each is a shorted, periodic stack at 0 K, relaxed in r²SCAN+rVV10 in VASP from one domain, with interfaces that the learned potential PET-MAD proposed. The other methods are single points on that structure. The electrodes are strained onto the film, by amounts and in cells that can differ between members. An alloy is one ordered arrangement. A stack with an electrode of pure Fe, Co or Ni has collinear spin, and any other has no spin, even if it's magnetic. A barrier is the distance from the Fermi level to the film's band edge, extrapolated to its outermost cations along the straight line of the electrostatic potential at its middle's atoms, whose slope is the field. In a polar (001) fluorite that line is fitted with a tail from each face, which falls to 31% a plane, so its field is the one that the middle would have without the faces' distortions. These ideal interfaces miss our marks against measured ones, which are rough, oxidised and full of defects. Our 52 barriers with HSE06's edges are a mean of 0.6 eV (28%) off, counting three that we couldn't calculate as wholly wrong, and their changes between electrodes 0.47 eV (94%), with 71% of signs right. In GaN the Fermi level always came out too near the valence band, by up to 1.2 eV. In our own tests, HSE06 in the whole stack differed from its edges alone by a mean of 0.15 eV, and by up to 0.7 (25%). An electrode twice as thick moved two stacks' barriers by up to 0.07 eV (3%), and Quantum ESPRESSO matched VASP's PBEsol barriers to a mean of 0.01 eV (under 1%). Faces of nearly the same energy can have very different barriers, and the search can miss a lower one. Between HfO₂, Hf₀.₅Zr₀.₅O₂ and ZrO₂ on one electrode, beyond the usual shift between those films, 30% of the barriers differed by over 0.25 eV (14% of their mean), and the worst by 2.5 eV, which can reverse the change on switching. So such a difference may come from the face that was found, and not from the film or electrode."], "members": [{"member": "Mo(110)", "note": "Its cell has 79 Å², with an electrode strained by up to 3%. The film is reconstructed at the face that the polarisation points towards, which can move a barrier by several tenths of an eV.", "r²SCAN+rVV10": 1.19, "PBEsol": 1.01, "LDA": 0.98, "RPBE": 1.07, "TASK": 1.51}, {"member": "Ti-ended TiN(111)", "note": "Its cell has 79 Å², with an electrode strained by up to 1%. The film is reconstructed at the face that the polarisation points towards, which can move a barrier by several tenths of an eV. It has doubts on spin and a barrier that electrons in the film probably pin.", "r²SCAN+rVV10": 1.29, "PBEsol": 1.12, "LDA": 1.12, "RPBE": 1.17, "TASK": 1.55}, {"member": "W(110)", "note": "Its cell has 79 Å², with an electrode strained by up to 2%. The film is reconstructed at both faces, which can move a barrier by several tenths of an eV.", "r²SCAN+rVV10": 1.81, "PBEsol": 1.55, "LDA": 1.51, "RPBE": 1.62, "TASK": 2.18}], "agreement": {"margin": 0.05, "all methods": {"on_each_member's_sign": {"agree": 3, "disagree": 0}, "on_each_pair's_order": {"agree": 2, "disagree": 0, "too_close_to_tell": 1}}, "PBEsol against r²SCAN+rVV10": {"on_each_member's_sign": {"agree": 3, "disagree": 0}, "on_each_pair's_order": {"agree": 3, "disagree": 0}, "mean_difference": -0.203, "mean_absolute_difference_as_percent_of_the_mean_size": 14.2, "mean_absolute_difference_in_changes_between_members_as_percent_of_their_mean_size": 14.5}, "LDA against r²SCAN+rVV10": {"on_each_member's_sign": {"agree": 3, "disagree": 0}, "on_each_pair's_order": {"agree": 3, "disagree": 0}, "mean_difference": -0.227, "mean_absolute_difference_as_percent_of_the_mean_size": 15.9, "mean_absolute_difference_in_changes_between_members_as_percent_of_their_mean_size": 21.0}, "RPBE against r²SCAN+rVV10": {"on_each_member's_sign": {"agree": 3, "disagree": 0}, "on_each_pair's_order": {"agree": 3, "disagree": 0}, "mean_difference": -0.143, "mean_absolute_difference_as_percent_of_the_mean_size": 10.0, "mean_absolute_difference_in_changes_between_members_as_percent_of_their_mean_size": 11.3}, "TASK against r²SCAN+rVV10": {"on_each_member's_sign": {"agree": 3, "disagree": 0}, "on_each_pair's_order": {"agree": 2, "disagree": 0, "too_close_to_tell": 1}, "mean_difference": 0.317, "mean_absolute_difference_as_percent_of_the_mean_size": 22.1, "mean_absolute_difference_in_changes_between_members_as_percent_of_their_mean_size": 17.7}}}, {"quantity": "the upward polarisation in the film's middle, as a share of the bulk's at the same strain, after relaxing from the upward state", "methods_and_checks": ["Each is a shorted, periodic stack at 0 K, relaxed in r²SCAN+rVV10 in VASP from one domain, with interfaces that the learned potential PET-MAD proposed. The other methods are single points on that structure. The electrodes are strained onto the film, by amounts and in cells that can differ between members. An alloy is one ordered arrangement. A stack with an electrode of pure Fe, Co or Ni has collinear spin, and any other has no spin, even if it's magnetic. The barriers' changes on switching also miss our mark. Eight are a mean of 0.7 eV (130%) from measured ones, which is worse than guessing no change. SrRuO₃'s screening length on BaTiO₃ is 2.1 and 3.4 times two measured ones. An electrode twice as thick moved two stacks' changes by 0.05 eV (14 and 10%). Faces of nearly the same energy can have very different barriers, and the search can miss a lower one. Between HfO₂, Hf₀.₅Zr₀.₅O₂ and ZrO₂ on one electrode, beyond the usual shift between those films, 30% of the barriers differed by over 0.25 eV (14% of their mean), and the worst by 2.5 eV, which can reverse the change on switching. So such a difference may come from the face that was found, and not from the film or electrode."], "members": [{"member": "Mo(110)", "note": "Its cell has 79 Å², with an electrode strained by up to 3%. The film is reconstructed at the face that the polarisation points towards, which can move a barrier by several tenths of an eV.", "r²SCAN+rVV10": 1.08}, {"member": "Ti-ended TiN(111)", "note": "Its cell has 79 Å², with an electrode strained by up to 1%. The film is reconstructed at the face that the polarisation points towards, which can move a barrier by several tenths of an eV. It has doubts on spin and a barrier that electrons in the film probably pin.", "r²SCAN+rVV10": 0.95}, {"member": "W(110)", "note": "Its cell has 79 Å², with an electrode strained by up to 2%. The film is reconstructed at both faces, which can move a barrier by several tenths of an eV.", "r²SCAN+rVV10": 1.09}]}, {"quantity": "the downward polarisation in the film's middle, as a share of the bulk's at the same strain, after relaxing from the downward state", "methods_and_checks": ["Each is a shorted, periodic stack at 0 K, relaxed in r²SCAN+rVV10 in VASP from one domain, with interfaces that the learned potential PET-MAD proposed. The other methods are single points on that structure. The electrodes are strained onto the film, by amounts and in cells that can differ between members. An alloy is one ordered arrangement. A stack with an electrode of pure Fe, Co or Ni has collinear spin, and any other has no spin, even if it's magnetic. The barriers' changes on switching also miss our mark. Eight are a mean of 0.7 eV (130%) from measured ones, which is worse than guessing no change. SrRuO₃'s screening length on BaTiO₃ is 2.1 and 3.4 times two measured ones. An electrode twice as thick moved two stacks' changes by 0.05 eV (14 and 10%). Faces of nearly the same energy can have very different barriers, and the search can miss a lower one. Between HfO₂, Hf₀.₅Zr₀.₅O₂ and ZrO₂ on one electrode, beyond the usual shift between those films, 30% of the barriers differed by over 0.25 eV (14% of their mean), and the worst by 2.5 eV, which can reverse the change on switching. So such a difference may come from the face that was found, and not from the film or electrode."], "members": [{"member": "Mo(110)", "note": "Its cell has 79 Å², with an electrode strained by up to 3%. The film is reconstructed at the face that the polarisation points towards, which can move a barrier by several tenths of an eV.", "r²SCAN+rVV10": 1.05}, {"member": "Ti-ended TiN(111)", "note": "Its cell has 79 Å², with an electrode strained by up to 1%. The film is reconstructed at the face that the polarisation points towards, which can move a barrier by several tenths of an eV. It has doubts on spin and a barrier that electrons in the film probably pin.", "r²SCAN+rVV10": 0.82}, {"member": "W(110)", "note": "Its cell has 79 Å², with an electrode strained by up to 2%. The film is reconstructed at both faces, which can move a barrier by several tenths of an eV.", "r²SCAN+rVV10": 1.03}]}, {"quantity": "the top electrode's electron barrier with the polarisation pointing away from it, less that with it pointing towards it, in eV", "methods_and_checks": ["Each is a shorted, periodic stack at 0 K, relaxed in r²SCAN+rVV10 in VASP from one domain, with interfaces that the learned potential PET-MAD proposed. The other methods are single points on that structure. The electrodes are strained onto the film, by amounts and in cells that can differ between members. An alloy is one ordered arrangement. A stack with an electrode of pure Fe, Co or Ni has collinear spin, and any other has no spin, even if it's magnetic. A barrier is the distance from the Fermi level to the film's band edge, extrapolated to its outermost cations along the straight line of the electrostatic potential at its middle's atoms, whose slope is the field. In a polar (001) fluorite that line is fitted with a tail from each face, which falls to 31% a plane, so its field is the one that the middle would have without the faces' distortions. A cubic electrode on a perovskite starts from one registry in both polarities, and otherwise each polarity has its own lowest interfaces. A change in their bonding can outweigh the imperfect screening, and reverse the sign. The barriers' changes on switching also miss our mark. Eight are a mean of 0.7 eV (130%) from measured ones, which is worse than guessing no change. SrRuO₃'s screening length on BaTiO₃ is 2.1 and 3.4 times two measured ones. An electrode twice as thick moved two stacks' changes by 0.05 eV (14 and 10%). Faces of nearly the same energy can have very different barriers, and the search can miss a lower one. Between HfO₂, Hf₀.₅Zr₀.₅O₂ and ZrO₂ on one electrode, beyond the usual shift between those films, 30% of the barriers differed by over 0.25 eV (14% of their mean), and the worst by 2.5 eV, which can reverse the change on switching. So such a difference may come from the face that was found, and not from the film or electrode."], "members": [{"member": "Mo(110)", "note": "Its cell has 79 Å², with an electrode strained by up to 3%. The film is reconstructed at the face that the polarisation points towards, which can move a barrier by several tenths of an eV.", "r²SCAN+rVV10": -0.99, "PBEsol": -0.89, "LDA": -0.88, "RPBE": -0.9, "TASK": -1.09}, {"member": "Ti-ended TiN(111)", "note": "Its cell has 79 Å², with an electrode strained by up to 1%. The film is reconstructed at the face that the polarisation points towards, which can move a barrier by several tenths of an eV. It has doubts on spin and a barrier that electrons in the film probably pin.", "r²SCAN+rVV10": 0.65, "PBEsol": 0.52, "LDA": 0.53, "RPBE": 0.59, "TASK": 0.86}, {"member": "W(110)", "note": "Its cell has 79 Å², with an electrode strained by up to 2%. The film is reconstructed at both faces, which can move a barrier by several tenths of an eV.", "r²SCAN+rVV10": -0.36, "PBEsol": -0.32, "LDA": -0.31, "RPBE": -0.33, "TASK": -0.43}], "agreement": {"margin": 0.05, "all methods": {"on_each_member's_sign": {"agree": 3, "disagree": 0}, "on_each_pair's_order": {"agree": 3, "disagree": 0}}, "PBEsol against r²SCAN+rVV10": {"on_each_member's_sign": {"agree": 3, "disagree": 0}, "on_each_pair's_order": {"agree": 3, "disagree": 0}, "mean_difference": 0.00333, "mean_absolute_difference_as_percent_of_the_mean_size": 13.5, "mean_absolute_difference_in_changes_between_members_as_percent_of_their_mean_size": 14.0}, "LDA against r²SCAN+rVV10": {"on_each_member's_sign": {"agree": 3, "disagree": 0}, "on_each_pair's_order": {"agree": 3, "disagree": 0}, "mean_difference": 0.0133, "mean_absolute_difference_as_percent_of_the_mean_size": 14.0, "mean_absolute_difference_in_changes_between_members_as_percent_of_their_mean_size": 14.0}, "RPBE against r²SCAN+rVV10": {"on_each_member's_sign": {"agree": 3, "disagree": 0}, "on_each_pair's_order": {"agree": 3, "disagree": 0}, "mean_difference": 0.02, "mean_absolute_difference_as_percent_of_the_mean_size": 9.0, "mean_absolute_difference_in_changes_between_members_as_percent_of_their_mean_size": 9.1}, "TASK against r²SCAN+rVV10": {"on_each_member's_sign": {"agree": 3, "disagree": 0}, "on_each_pair's_order": {"agree": 3, "disagree": 0}, "mean_difference": 0.0133, "mean_absolute_difference_as_percent_of_the_mean_size": 19.0, "mean_absolute_difference_in_changes_between_members_as_percent_of_their_mean_size": 18.9}}}, {"quantity": "the top electrode's effective screening length, in Å", "methods_and_checks": ["Each is a shorted, periodic stack at 0 K, relaxed in r²SCAN+rVV10 in VASP from one domain, with interfaces that the learned potential PET-MAD proposed. The other methods are single points on that structure. The electrodes are strained onto the film, by amounts and in cells that can differ between members. An alloy is one ordered arrangement. A stack with an electrode of pure Fe, Co or Ni has collinear spin, and any other has no spin, even if it's magnetic. A barrier is the distance from the Fermi level to the film's band edge, extrapolated to its outermost cations along the straight line of the electrostatic potential at its middle's atoms, whose slope is the field. In a polar (001) fluorite that line is fitted with a tail from each face, which falls to 31% a plane, so its field is the one that the middle would have without the faces' distortions. The effective screening length is ε₀ times the barrier's change on switching, over the displacement field's. A cubic electrode on a perovskite starts from one registry in both polarities, and otherwise each polarity has its own lowest interfaces. A change in their bonding can outweigh the imperfect screening, and reverse the sign. The barriers' changes on switching also miss our mark. Eight are a mean of 0.7 eV (130%) from measured ones, which is worse than guessing no change. SrRuO₃'s screening length on BaTiO₃ is 2.1 and 3.4 times two measured ones. An electrode twice as thick moved two stacks' changes by 0.05 eV (14 and 10%). Faces of nearly the same energy can have very different barriers, and the search can miss a lower one. Between HfO₂, Hf₀.₅Zr₀.₅O₂ and ZrO₂ on one electrode, beyond the usual shift between those films, 30% of the barriers differed by over 0.25 eV (14% of their mean), and the worst by 2.5 eV, which can reverse the change on switching. So such a difference may come from the face that was found, and not from the film or electrode."], "members": [{"member": "Mo(110)", "note": "Its cell has 79 Å², with an electrode strained by up to 3%. The film is reconstructed at the face that the polarisation points towards, which can move a barrier by several tenths of an eV.", "r²SCAN+rVV10": -0.074}, {"member": "Ti-ended TiN(111)", "note": "Its cell has 79 Å², with an electrode strained by up to 1%. The film is reconstructed at the face that the polarisation points towards, which can move a barrier by several tenths of an eV. It has doubts on spin and a barrier that electrons in the film probably pin.", "r²SCAN+rVV10": 0.061}, {"member": "W(110)", "note": "Its cell has 79 Å², with an electrode strained by up to 2%. The film is reconstructed at both faces, which can move a barrier by several tenths of an eV.", "r²SCAN+rVV10": -0.027}]}, {"quantity": "the built-in voltage, as the top's electron barrier less the bottom's at no displacement field, in V", "methods_and_checks": ["Each is a shorted, periodic stack at 0 K, relaxed in r²SCAN+rVV10 in VASP from one domain, with interfaces that the learned potential PET-MAD proposed. The other methods are single points on that structure. The electrodes are strained onto the film, by amounts and in cells that can differ between members. An alloy is one ordered arrangement. A stack with an electrode of pure Fe, Co or Ni has collinear spin, and any other has no spin, even if it's magnetic. A barrier is the distance from the Fermi level to the film's band edge, extrapolated to its outermost cations along the straight line of the electrostatic potential at its middle's atoms, whose slope is the field. In a polar (001) fluorite that line is fitted with a tail from each face, which falls to 31% a plane, so its field is the one that the middle would have without the faces' distortions. The four built-in voltages that we checked against measurements were a mean of 1.3 V (about 190%) off, and two had the wrong sign. Faces of nearly the same energy can have very different barriers, and the search can miss a lower one. Between HfO₂, Hf₀.₅Zr₀.₅O₂ and ZrO₂ on one electrode, beyond the usual shift between those films, 30% of the barriers differed by over 0.25 eV (14% of their mean), and the worst by 2.5 eV, which can reverse the change on switching. So such a difference may come from the face that was found, and not from the film or electrode."], "members": [{"member": "Mo(110)", "note": "Its cell has 79 Å², with an electrode strained by up to 3%. The film is reconstructed at the face that the polarisation points towards, which can move a barrier by several tenths of an eV.", "r²SCAN+rVV10": 0.04, "PBEsol": 0.05, "LDA": 0.08, "RPBE": 0.06, "TASK": 0.09}, {"member": "Ti-ended TiN(111)", "note": "Its cell has 79 Å², with an electrode strained by up to 1%. The film is reconstructed at the face that the polarisation points towards, which can move a barrier by several tenths of an eV. It has doubts on spin and a barrier that electrons in the film probably pin.", "r²SCAN+rVV10": 0.35, "PBEsol": 0.35, "LDA": 0.37, "RPBE": 0.35, "TASK": 0.34}, {"member": "W(110)", "note": "Its cell has 79 Å², with an electrode strained by up to 2%. The film is reconstructed at both faces, which can move a barrier by several tenths of an eV.", "r²SCAN+rVV10": 0.15, "PBEsol": 0.14, "LDA": 0.16, "RPBE": 0.15, "TASK": 0.2}], "agreement": {"margin": 0.05, "all methods": {"on_each_member's_sign": {"agree": 2, "disagree": 0, "too_close_to_tell": 1}, "on_each_pair's_order": {"agree": 3, "disagree": 0}}, "PBEsol against r²SCAN+rVV10": {"on_each_member's_sign": {"agree": 2, "disagree": 0, "too_close_to_tell": 1}, "on_each_pair's_order": {"agree": 3, "disagree": 0}, "mean_difference": 0.0, "mean_absolute_difference_as_percent_of_the_mean_size": 3.7, "mean_absolute_difference_in_changes_between_members_as_percent_of_their_mean_size": 6.5}, "LDA against r²SCAN+rVV10": {"on_each_member's_sign": {"agree": 2, "disagree": 0, "too_close_to_tell": 1}, "on_each_pair's_order": {"agree": 3, "disagree": 0}, "mean_difference": 0.0233, "mean_absolute_difference_as_percent_of_the_mean_size": 13.0, "mean_absolute_difference_in_changes_between_members_as_percent_of_their_mean_size": 9.7}, "RPBE against r²SCAN+rVV10": {"on_each_member's_sign": {"agree": 2, "disagree": 0, "too_close_to_tell": 1}, "on_each_pair's_order": {"agree": 3, "disagree": 0}, "mean_difference": 0.00667, "mean_absolute_difference_as_percent_of_the_mean_size": 3.7, "mean_absolute_difference_in_changes_between_members_as_percent_of_their_mean_size": 6.5}, "TASK against r²SCAN+rVV10": {"on_each_member's_sign": {"agree": 2, "disagree": 0, "too_close_to_tell": 1}, "on_each_pair's_order": {"agree": 3, "disagree": 0}, "mean_difference": 0.03, "mean_absolute_difference_as_percent_of_the_mean_size": 20.4, "mean_absolute_difference_in_changes_between_members_as_percent_of_their_mean_size": 19.4}}}, {"quantity": "the energy polarised upwards less downwards, in J/m²", "methods_and_checks": ["Each is a shorted, periodic stack at 0 K, relaxed in r²SCAN+rVV10 in VASP from one domain, with interfaces that the learned potential PET-MAD proposed. The other methods are single points on that structure. The electrodes are strained onto the film, by amounts and in cells that can differ between members. An alloy is one ordered arrangement. A stack with an electrode of pure Fe, Co or Ni has collinear spin, and any other has no spin, even if it's magnetic. These energies have no measured values to be checked against. Faces of nearly the same energy can have very different barriers, and the search can miss a lower one. Between HfO₂, Hf₀.₅Zr₀.₅O₂ and ZrO₂ on one electrode, beyond the usual shift between those films, 30% of the barriers differed by over 0.25 eV (14% of their mean), and the worst by 2.5 eV, which can reverse the change on switching. So such a difference may come from the face that was found, and not from the film or electrode."], "members": [{"member": "Mo(110)", "note": "Its cell has 79 Å², with an electrode strained by up to 3%. The film is reconstructed at the face that the polarisation points towards, which can move a barrier by several tenths of an eV.", "r²SCAN+rVV10": -0.63, "PBEsol": -0.57, "LDA": -0.6, "RPBE": -0.47}, {"member": "Ti-ended TiN(111)", "note": "Its cell has 79 Å², with an electrode strained by up to 1%. The film is reconstructed at the face that the polarisation points towards, which can move a barrier by several tenths of an eV. It has doubts on spin and a barrier that electrons in the film probably pin.", "r²SCAN+rVV10": -0.3, "PBEsol": -0.24, "LDA": -0.21, "RPBE": -0.31}, {"member": "W(110)", "note": "Its cell has 79 Å², with an electrode strained by up to 2%. The film is reconstructed at both faces, which can move a barrier by several tenths of an eV.", "r²SCAN+rVV10": -0.62, "PBEsol": -0.54, "LDA": -0.6, "RPBE": -0.38}], "agreement": {"margin": 0.03, "all methods": {"on_each_member's_sign": {"agree": 3, "disagree": 0}, "on_each_pair's_order": {"agree": 2, "disagree": 0, "too_close_to_tell": 1}}, "PBEsol against r²SCAN+rVV10": {"on_each_member's_sign": {"agree": 3, "disagree": 0}, "on_each_pair's_order": {"agree": 2, "disagree": 0, "too_close_to_tell": 1}, "mean_difference": 0.0667, "mean_absolute_difference_as_percent_of_the_mean_size": 12.9, "mean_absolute_difference_in_changes_between_members_as_percent_of_their_mean_size": 6.1}, "LDA against r²SCAN+rVV10": {"on_each_member's_sign": {"agree": 3, "disagree": 0}, "on_each_pair's_order": {"agree": 2, "disagree": 0, "too_close_to_tell": 1}, "mean_difference": 0.0467, "mean_absolute_difference_as_percent_of_the_mean_size": 9.0, "mean_absolute_difference_in_changes_between_members_as_percent_of_their_mean_size": 21.2}, "RPBE against r²SCAN+rVV10": {"on_each_member's_sign": {"agree": 3, "disagree": 0}, "on_each_pair's_order": {"agree": 2, "disagree": 0, "too_close_to_tell": 1}, "mean_difference": 0.13, "mean_absolute_difference_as_percent_of_the_mean_size": 26.5, "mean_absolute_difference_in_changes_between_members_as_percent_of_their_mean_size": 75.8}}}]}